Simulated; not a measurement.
{"title": "Dissociative adsorption, on bare W(110): B₂H₆ dissociates at its B–H bond", "sort": "dissociative adsorption", "process": "Steps of this sort occur in chemical vapour and atomic layer deposition. These molecules and this surface are one of many combinations that were calculated for comparison, and need not be a working process.", "equation": "B₂H₆ → H* + B₂H₅*", "notation": "A star marks what is bound to the surface.", "surface": "bare W(110)", "molecules": ["B₂H₆, diborane"], "series": [{"series": "on several surfaces: B₂H₆ dissociates at its B–H bond", "what_changes": "the surface", "here": "bare W(110)"}], "method": {"slab": "The slab was cut from the bulk crystal, with 4 atomic layers. The lowest 2 are held at the bulk's places. The cell has r²SCAN+rVV10's own lattice constants. For this record DFT relaxed all but the 32 held atoms of the slab's 64 (W₆₄), in a periodic cell of 10.95 by 10.95 Å at 109° (1.13 nm²) that is 25 Å high.", "dft": "Plane-wave PAW DFT in our DFT code, with a cutoff of 510 eV (around which the plane waves fade out), a 3×3 mesh of k-points centred on Γ, Gaussian smearing of 0.2 eV and a dipole correction. Each gas is one molecule in a box, at the same cutoff. Structures were converged on r²SCAN+rVV10's own forces, to 0.03 eV/Å unless a doubt says otherwise, by our optimiser, in which a learned potential only chooses the next point. Each energy is then a single point with a search for lower electronic states, magnetic ones included. The values in rev-vdW-DF2 and RPBE are such single points on r²SCAN+rVV10's structures, and not those methods' own minima or saddles. RPBE has no dispersion term, so can put a state that dispersion binds, as it does a large adsorbed molecule, far too high.", "search": "Paths were searched with the potential PET-MAD (PET-MAD-S 1.6, learned from r²SCAN without spin), with D3(BJ) added. From 3 choices of reacting atoms it relaxed 224 poses with the bonds half made, tried to climb from 32 of them to saddles, and drove the bonds from 20 other starts, and found 32 paths, repeats included. The choices were of these sorts: over one W atom; with the molecule's B brought to a W atom bonded to ten W, and its H to a W atom bonded to ten W. A second learned potential made 155 further searches for saddles and relaxed 200 poses of the adsorbed gas. 9 of the lowest paths were then tried in DFT. The record gives one that runs downhill from the gas if there is one, and otherwise the lowest, preferring those without side reactions. Each saddle has a negative curvature in DFT, and was followed down on both sides. A lower path, or another reaction altogether, may exist. Any barrier between the gas and the path's start wasn't searched for in DFT.", "zero_point_terms": "They are harmonic, from the vibrations of 9 atoms at and around the reacting bonds, with all the others held. Each is for r²SCAN+rVV10's own states, and needn't suit a method whose value is between others.", "warnings": "The optimiser's points go through the program's interface for dynamics, which can warn of a trajectory's energy whenever the search jumps to an unrelated structure. A real change of electronic state at a given structure shows against its single point, and is then listed as a doubt."}, "known_errors": ["This sort of step missed our check against measurements. Against 10 barriers from the gas to the dissociation of H₂, CH₄ and NH₃ on elemental metals, derived from experiments, r²SCAN+rVV10 was off by 0.34 eV on average (55% of their mean size), and too low in 9. Of 24 differences over 0.3 eV between those cases, r²SCAN+rVV10 had the right sign in 24, and was off by 0.26 eV (35%) on average. Most of the references are for a rigid face, where ours relaxes. That of H₂ on Ru is on the way in from the gas, where ours is a later saddle. No precursor was checked.", "In 97 random steps of this kind, searched with one potential, a second search with twice the tries found a path more than 0.1 eV lower, or one with no barrier, in 16, where barriers averaged 0.9 eV. Three slower ones hadn't ended, and neither search can find a mechanism that wasn't among its routes.", "On our structures, mostly of non-metals, VASP's single points repeated 133 of r²SCAN+rVV10's barriers to 0.008 eV on average (1% of their mean size), and 159 reaction energies to 0.012 eV (1%). A finer k-mesh moved such values by under 0.01 eV on average (under 1%), and by 0.17 eV at most.", "Energies are electronic ones, extrapolated to no smearing, with no zero-point, thermal or entropy terms and no spin–orbit coupling. They hold for this slab and coverage, and the slab's size wasn't varied for this case."], "doubts": ["Some of these results are doubtful; see the notes after them."], "reacting_bonds": {"site_and_mechanism": "over one W atom", "bonds_to_break": ["B65–H66"], "pairs_that_the_search_drew_together": ["B65–W52", "H66–W52"]}, "outcome": "One saddle was found on the path.", "values": [{"quantity": "barrier, for a later part of the step, with further reactions", "definition": "The energy of the saddle less that of the path's start. It isn't that of the equation as written, since other bonds have changed too (in the path's start, W63–B65, W63–H68 and W64–B65 formed, and B65–H68 parted).", "eV": {"r²SCAN+rVV10": 0.03, "rev-vdW-DF2": 0.03, "RPBE": 0.04}, "agreement": "The slab's 2 methods with dispersion span 0.00 eV.", "zero_point_term_to_add_eV": {"r²SCAN+rVV10": -0.03}}, {"quantity": "saddle's energy from the gas, for a later part of the step", "definition": "The energy of the saddle less that of the reactants apart. It's negative where the saddle lies below the gas's level.", "eV": {"r²SCAN+rVV10": -1.56, "rev-vdW-DF2": -1.28, "RPBE": -0.67}, "agreement": "The slab's 2 methods with dispersion agree on the sign, and span 0.28 eV, or 18% of r²SCAN+rVV10's value. RPBE, without dispersion, has the same sign as r²SCAN+rVV10.", "zero_point_term_to_add_eV": {"r²SCAN+rVV10": -0.14}}, {"quantity": "reverse barrier, for a part of the step", "definition": "The energy of the saddle less that of the path's end.", "eV": {"r²SCAN+rVV10": 0.83, "rev-vdW-DF2": 0.74, "RPBE": 0.68}, "agreement": "The slab's 2 methods with dispersion span 0.09 eV, or 11% of r²SCAN+rVV10's value.", "zero_point_term_to_add_eV": {"r²SCAN+rVV10": -0.03}}, {"quantity": "reaction energy", "definition": "The energy of the path's end less that of the reactants apart. It's negative where the step releases energy. The product is the minimum in which this path ends, and may not be the lowest.", "eV": {"r²SCAN+rVV10": -2.39, "rev-vdW-DF2": -2.02, "RPBE": -1.35}, "agreement": "The slab's 2 methods with dispersion agree on the sign, and span 0.37 eV, or 15% of r²SCAN+rVV10's value. RPBE, without dispersion, has the same sign as r²SCAN+rVV10.", "zero_point_term_to_add_eV": {"r²SCAN+rVV10": -0.11}}], "rate_constants": {"about": "log₁₀ of rates in s⁻¹ over one saddle at one site, by harmonic transition-state theory. Each takes its method's energies, and r²SCAN+rVV10's quantum vibrations of the atoms that the zero-point terms cover, with those under 50 cm⁻¹ raised to that. The spread is that of the methods with dispersion. It isn't the whole error, since tunnelling, other paths, anharmonic motion and the other atoms' entropy are left out. None is given where a barrier is too low for the theory, or from a molecule that the method binds by under 3kT. They haven't been checked against measurements, and aren't rates of growth or etching.", "tables": [{"of": "Backwards from the path's end over the saddle. That saddle is only a later part's, and an earlier one may lie higher.", "rates": [{"celsius": 100, "log10_per_second": {"r²SCAN+rVV10": 2.1, "rev-vdW-DF2": 3.3, "RPBE": 4.1}, "spread_in_decades": 1.2}, {"celsius": 200, "log10_per_second": {"r²SCAN+rVV10": 4.5, "rev-vdW-DF2": 5.4, "RPBE": 6.1}, "spread_in_decades": 0.9}, {"celsius": 300, "log10_per_second": {"r²SCAN+rVV10": 6.0, "rev-vdW-DF2": 6.8, "RPBE": 7.3}, "spread_in_decades": 0.8}, {"celsius": 400, "log10_per_second": {"r²SCAN+rVV10": 7.1, "rev-vdW-DF2": 7.8, "RPBE": 8.2}, "spread_in_decades": 0.7}]}]}, "notes": ["A separate search over sites and conformers found no product of this equation alone that lies more than 0.05 eV below this path's."], "states": {"about": "All of these are r²SCAN+rVV10's, unless a key names another method. An atom's number is its place in the cell, and a bonded neighbour is any atom within about 1.3 times the sum of the covalent radii, which at a saddle can be a mere contact. Energies count from the surface before the step, with any arriving gas far away. An imaginary wavenumber is from DFT's curvature along a direction that the optimiser's model gave, so its size is a lower limit. Stiff vibrations are the harmonic ones above 1300 cm⁻¹, of the atoms around the reacting bonds alone. Where a molecule has no bound empty level, its LUMO is a state of its box. A d band's centre is taken from 10 eV below the Fermi level to 5 eV above. The dipole is the whole cell's, and is positive where its positive end is on top.", "in_order": [{"state": "the surface before the step", "is": "a minimum", "bonded_neighbours_Å": {"W52": "10 W at 2.68 to 3.16"}, "bader_charges_e": {"W52": -0.06}, "work_function_eV": 4.99, "d_band_centres_from_the_fermi_level_eV": {"W52": -0.2}, "dipole_e_Å": 0.06}, {"state": "the arriving gas", "is": "a molecule of B₂H₆", "lengths_Å": {"B65–H66": 1.19}, "stiff_vibrations_per_cm": [1714, 1884, 2027, 2184, 2597, 2612, 2690, 2705], "bonded_neighbours_Å": {"B65": "H68 1.19, H66 1.19, H71 1.31, H67 1.31, B69 1.75", "H66": "B65 1.19"}, "bader_charges_e": {"B65": 1.89, "H66": -0.61}, "homo_lumo_gap_eV": {"r²SCAN+rVV10": 6.54}}, {"state": "the path's start", "is": "a minimum", "energy_eV": -1.59, "lengths_Å": {"B65–H66": 1.43, "B65–W52": 2.34, "H66–W52": 1.77}, "stiff_vibrations_per_cm": [1367, 1436, 1860, 1873, 2039, 2158, 2576, 2681], "bonded_neighbours_Å": {"W52": "H66 1.77, B65 2.34, 10 W at 2.73 to 3.19", "B65": "H71 1.40, H67 1.43, H66 1.43, H68 1.44, B69 1.84, W52 2.34, W63 2.34, W64 2.75", "H66": "B65 1.43, W52 1.77"}, "bader_charges_e": {"W52": 0.24, "B65": 0.73, "H66": -0.41, "sum over the atoms from the gas": -0.71}, "work_function_eV": 5.12, "dipole_e_Å": -0.03, "other_bonds_since_the_reactants": "W63–B65, W63–H68 and W64–B65 formed, and B65–H68 parted"}, {"state": "the saddle", "is": "a saddle", "energy_eV": -1.56, "lengths_Å": {"B65–H66": 1.68, "B65–W52": 2.33, "H66–W52": 1.75}, "imaginary_wavenumber_per_cm": 427, "bonded_neighbours_Å": {"W52": "H66 1.75, B65 2.33, 10 W at 2.74 to 3.18", "B65": "H68 1.38, H67 1.39, H71 1.41, B69 1.83, W63 2.33, W52 2.33, W64 2.74", "H66": "W52 1.75"}, "bader_charges_e": {"W52": 0.26, "B65": 0.68, "H66": -0.31, "sum over the atoms from the gas": -0.76}, "work_function_eV": 5.11, "dipole_e_Å": -0.02, "other_bonds_since_the_reactants": "W63–B65, W63–H68 and W64–B65 formed"}, {"state": "the path's end", "is": "a minimum", "energy_eV": -2.39, "lengths_Å": {"B65–H66": 3.38, "B65–W52": 2.48, "H66–W52": 2.03}, "stiff_vibrations_per_cm": [1398, 1466, 1536, 1892, 1896, 2048, 2589, 2692], "bonded_neighbours_Å": {"W52": "H66 2.03, B65 2.48, 10 W at 2.72 to 3.16", "B65": "H68 1.29, H67 1.35, H71 1.38, B69 1.80, W63 2.27, W64 2.42, W52 2.48", "H66": "W49 1.92, W53 2.03, W52 2.03"}, "bader_charges_e": {"W52": 0.22, "B65": 0.69, "H66": -0.49, "sum over the atoms from the gas": -1.05}, "work_function_eV": 4.93, "dipole_e_Å": 0.09, "other_bonds_since_the_reactants": "W49–H66, W53–H66, W63–B65, W63–H68 and W64–B65 formed"}]}, "structures": {"about": "Positions in Å of the reacting groups and the atoms that hold them, with the vacuum along +z. The slab is periodic in its plane, so two bonded atoms may be printed a cell apart. The minima and saddles are r²SCAN+rVV10's.", "the path's start": "W49 3.64 5.16 12.64; W52 4.54 2.55 12.70; W53 6.38 5.15 12.63; W63 2.76 0.03 12.70; W64 1.79 2.60 12.65; B65 3.48 1.41 14.46; H66 4.44 2.48 14.48; H67 4.14 0.95 15.64; H68 2.80 0.15 14.47; B69 3.23 1.59 16.27; H70 2.53 0.79 16.82; H71 2.55 2.07 15.28; H72 3.75 2.52 16.81", "the saddle": "W49 3.64 5.16 12.65; W52 4.55 2.56 12.72; W53 6.39 5.15 12.62; W63 2.76 0.03 12.70; W64 1.78 2.60 12.64; B65 3.48 1.40 14.43; H66 4.26 2.89 14.41; H67 4.26 1.10 15.55; H68 2.89 0.15 14.48; B69 3.31 1.63 16.24; H70 2.74 0.77 16.84; H71 2.55 2.02 15.28; H72 3.78 2.60 16.74", "the path's end": "W49 3.63 5.18 12.65; W52 4.58 2.58 12.69; W53 6.40 5.15 12.66; W63 2.76 0.01 12.69; W64 1.83 2.61 12.66; B65 3.12 1.49 14.37; H66 4.92 4.28 13.75; H67 4.13 1.83 15.19; H68 2.93 0.23 14.57; B69 3.17 2.17 16.03; H70 3.08 1.38 16.91; H71 2.17 2.08 15.18; H72 3.33 3.33 16.19"}, "notes_on_the_results": {"doubts": ["At the path's start B65–H66 parted already. No saddle was located for that, and one may lie higher.", "By the path's start, W63–B65, W63–H68 and W64–B65 formed, and B65–H68 parted too. The equation doesn't show that, and the energies include it.", "Another proposed path, which might be lower, came to nothing in DFT. It reacted in another way first."]}, "run_times": ["search for the step's paths with the learned potential PET-MAD and D3(BJ) (72 atoms): 2,145 s on 16 vCPUs (AMD EPYC).", "first guesses at the step's saddles with the learned potential PET-MAD and D3(BJ) (72 atoms): 162 s on 16 vCPUs (Intel Xeon).", "searches for saddles and their ends with a learned potential, and not DFT, 3 runs (72 atoms): 25 to 117 s each on one shared H100.", "turning groups about their bonds, with no energies: 3 s on 4 vCPUs (AMD EPYC).", "relaxations with a learned potential, and not DFT, 2 runs (72 atoms): 31 to 47 s each on one shared H100.", "checks of the proposed structures with the learned potential PET-MAD and D3(BJ), 2 runs (72 atoms): 21 to 76 s each on 8 vCPUs (AMD EPYC).", "r²SCAN+rVV10 relaxation in our DFT code, with the learned potential PET-MAD choosing the steps, 8 runs (64 to 72 atoms): 88 to 478 s each on 16 vCPUs (AMD EPYC, Intel Xeon).", "r²SCAN+rVV10 single point in our DFT code, with a search for lower electronic states, 11 runs (64 to 72 atoms): 454 to 1,814 s each on 16 vCPUs (AMD EPYC, Intel Xeon, Intel Xeon 6975P-C).", "r²SCAN+rVV10 relaxation of a molecule in our DFT code, with the learned potential PET-MAD choosing the steps (8 atoms): 33 s on 8 vCPUs (Intel Xeon).", "r²SCAN+rVV10 single point of a molecule in our DFT code, with a search for lower electronic states (8 atoms): 34 s on 8 vCPUs (Intel Xeon).", "r²SCAN+rVV10 search for saddles and their ends in our DFT code, with the learned potential PET-MAD choosing the steps (72 atoms): 8,428 s on 16 vCPUs (Intel Xeon).", "search for the lowest product with the learned potential PET-MAD and D3(BJ) (72 atoms): 414 s on 16 vCPUs (AMD EPYC).", "rev-vdW-DF2 single point of a molecule in our DFT code, with a search for lower electronic states (8 atoms): 20 s on 8 vCPUs (AMD EPYC).", "RPBE single point of a molecule in our DFT code, with a search for lower electronic states (8 atoms): 12 s on 8 vCPUs (AMD EPYC).", "rev-vdW-DF2 single point in our DFT code, with a search for lower electronic states (64 atoms): 357 s on 16 vCPUs (AMD EPYC).", "RPBE single point in our DFT code, with a search for lower electronic states (64 atoms): 319 s on 16 vCPUs (AMD EPYC).", "rev-vdW-DF2 single points on 3 structures in our DFT code, with a search for lower electronic states (72 atoms): 1,401 s on 16 vCPUs (Intel Xeon).", "RPBE single points on 3 structures in our DFT code, with a search for lower electronic states (72 atoms): 3,265 s on 16 vCPUs (Intel Xeon).", "r²SCAN+rVV10 force constants by finite differences in our DFT code, 4 runs (64 to 72 atoms): 196 to 2,809 s each on 16 vCPUs (AMD EPYC, Intel Xeon, Intel Xeon 6975P-C).", "r²SCAN+rVV10 force constants by finite differences in our DFT code (8 atoms): 192 s on 8 vCPUs (AMD EPYC)."]}